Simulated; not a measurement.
{"formula": "Ca6Sn2NCl", "space_group": "Fm-3m", "property": "spin–orbit splittings at the band edges", "method": {"name": "r²SCAN with spin–orbit coupling", "program": "dft", "known_error": "In our tests on 11 semiconductors with no atom heavier than tellurium, r²SCAN's split-off energies were typically 5% under the measured ones (in Carrier and Wei, arXiv:cond-mat/0403409), while its gaps are usually too narrow, and its spin splittings have had only one test against measurement (Sakano et al., arXiv:1205.3005)."}, "notes": ["The bands, and so the gap, were made self-consistent with spin–orbit coupling, with no atom moved.", "The crystal has an inversion, which with time reversal keeps every level twofold, so no band's spins are split.", "The remaining notes are on the crystal's structure and ground state.", "The ground state's two gaps alone don't show whether spin–orbit coupling has inverted the bands.", "With spin–orbit coupling a gap in r²SCAN+rVV10 is usually too narrow, unless the bands are inverted, so it needn't be nearer the real one than the gap without."], "caution": "Some of these results are doubtful; see the notes after them.", "structure": {"cell": {"a": 10.089}, "sites": [["Ca", "24e", 0.2319, 0, 0], ["Sn", "8c", 0.25, 0.25, 0.25], ["N", "4a", 0, 0, 0], ["Cl", "4b", 0.5, 0.5, 0.5]], "relaxed_in": "r²SCAN+rVV10", "starting_structure": "a calculated one from the Alexandria database"}, "values": {"r²SCAN_gap_without_the_coupling_eV": 0.31, "r²SCAN_gap_with_the_coupling_eV": 0.19, "valence_top_at": "Γ", "conduction_bottom_at": "Γ", "valence_split_off_energy_eV": 0.37, "valence_spin_splitting_meV": 0, "valence_spin_splitting_coefficient_α_eV_Å": 0, "conduction_spin_splitting_meV": 0, "conduction_spin_splitting_coefficient_α_eV_Å": 0}, "ground_state": {"method": "r²SCAN+rVV10", "program": "dft", "energy_above_hull_meV_per_atom": 7, "magnetic_order": "none"}, "notes_on_the_results": {"notes": ["In so narrow a gap the coupling may have inverted the bands, which this calculation doesn't check.", "Without the coupling, the valence edge at Γ is a threefold level. With it, the edge there is fourfold, counting spins, and a twofold level lies 373 meV lower, which is the split-off energy.", "Without the coupling, the conduction edge isn't a threefold level that lies clear of the other bands, so it gets no split-off energy.", "The remaining notes are on the crystal's structure and ground state.", "In r²SCAN+rVV10, a gap as narrow as this crystal's is often half the real one, or less."]}, "run_times": {"this_property": ["r²SCAN single point, 2 runs (10 atoms): 6 s (4×4×4 k-mesh) and 9 s (6×6×6 k-mesh) on 4 vCPUs (Intel Xeon).", "r²SCAN single point with band energies, 3 runs (10 atoms, 5×5×5 k-mesh): from 5 s (bands at 2 k-points) to 14 s (bands at 32 k-points) on 4 vCPUs, summing to 24 s.", "r²SCAN+SOC single point with band energies (10 atoms, 4×4×4 k-mesh, with a search for the band edges over many further k-points): 12 s on 16 vCPUs (Intel Xeon).", "Together these used 5.8 vCPU-minutes."]}}